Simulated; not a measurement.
{"formula": "BaTiO3", "space_group": "P4mm", "property": "point defect", "of": {"defect": "Fe on Ba's site"}, "method": {"name": "r²SCAN supercell at one k-point, searched from several starting structures in PBEsol, relaxed in VASP, given its energies by single points in our DFT code, corrected for its size, and set against HSE06's band edges", "program": "VASP 6.6.1 for the supercells' structures, with our DFT code for their energies, our DFT code for the band edges and the permittivity, and pydefect 0.10.1 for the correction", "known_error": "Twenty-nine levels of Ti to Cu, nearly all in tetrahedral semiconductors, were 0.2 eV from measured ones on average, but both in gaps of over 3.5 eV were 0.8 too high; formation energies were 0.5 eV off for Schottky and Frenkel pairs, nearly all in halides, and a like calculation of neutral oxygen vacancies was 0.8 eV off. This method failed a later check on 3d metals on a host atom's site, though it would have passed without the cases in Ge. It missed 8 of 35 measured levels, and we allowed at most a fifth. With each missed one put at a band edge, it was off by 19% of the gap on average, and a guess of mid-gap by 23%. That leaves out 10 more, which it hadn't been run for. Of the 19 in hosts other than Ge it missed 1, and was off by 10%, against that guess's 24%. All those tests but the oxygen vacancies' had VASP's energies for the supercells, and not our DFT code's. The cells weren't relaxed again in our DFT code, which would usually change the energies only slightly. A capture's relaxation and emission peak are more sensitive to that."}, "notes": ["Charges from +2 to −2 were calculated, in a supercell of 60 atoms whose images lie 9.8 Å apart. There, at one mean-value k-point, away from Γ, VASP relaxed 37 defect structures with PBEsol, and then, with r²SCAN, the best at each charge that the defect held. A relaxation stops, often at its first step in the second functional, once it is predicted to gain under 4 meV more in the first or 8 meV in the second, and that gain is counted. One that runs out of steps may have up to 50 meV left. The size correction (after Kumagai and Oba) uses a static permittivity taken as 21 to over 200 by axis. In our DFT code's perturbation theory with r²SCAN a polar vibration is imaginary, at 129i cm⁻¹, so the crystal has no static permittivity of its own, and that vibration is taken as real and very soft.", "Where Fe has a partly filled d or f shell, its levels are less sure, since r²SCAN misplaces such a shell.", "An electron that might trap itself beside it wasn't sought. Only the nearest neighbours are listed, so longer bonds may be left out. In such a compound of Ti, HSE06's gap may be too wide as well as too narrow, and the levels' depths err with it. The edges' error also passes into the formation energies of charged states, and of those with a shallow or localised carrier.", "The remaining notes are on the crystal's structure and ground state.", "The gap in r²SCAN is typically 20 to 30% too narrow, by our tests."], "caution": "Some of these results are doubtful; see the notes after them.", "values": {"host_band_gap_eV": 3.31, "stable_charges": [2, 1, 0], "transition_levels": [{"charges": "+2/+1", "above_valence_band_eV": 1.14, "below_conduction_band_eV": 2.17}, {"charges": "+1/0", "above_valence_band_eV": 2.4, "below_conduction_band_eV": 0.91}], "formation_energy_with_fermi_level_at_valence_band_top_eV": {"+2": -2.07, "+1": -0.94, "0": 1.47}, "formation_energy_with_fermi_level_in_mid_gap_eV": 0.72, "growth_for_these_energies": {"favours_the_defect": "most", "chemical_potentials_from_elements_at_0_K_eV": {"Fe": 0.0, "Ba": -4.04}, "in_equilibrium_with": ["elemental Fe", "solid Fe₃O₄ from the Materials Project", "solid Ba₄Ti₁₃O₃₀ from the Materials Project"]}, "unpaired_electrons": {"+2": 4, "+1": 3, "0": 4}, "capture_of_a_carrier": {"charge_before": 2, "captures": "electron", "zero_phonon_line_eV": 2.17, "relaxation_energy_eV": 0.77, "mean_phonon_energy_meV": 72, "huang_rhys_factor": null, "classical_barrier_to_nonradiative_capture_eV": null, "emission_peak_if_radiative_eV": 1.41, "emission_width_at_300_K_eV": 0.59}}, "structure": {"cell": {"a": 3.972, "c": 4.113}, "sites": [["Ba", "1a", 0, 0, 0], ["Ti", "1b", 0.5, 0.5, 0.4819], ["O", "1b", 0.5, 0.5, 0.0391], ["O", "2c", 0.5, 0, 0.5222]], "relaxed_in": "r²SCAN", "starting_structure": "a measured one from the Crystallography Open Database"}, "ground_state": {"method": "r²SCAN", "program": "our DFT code", "energy_above_hull_meV_per_atom": 0, "magnetic_order": "none"}, "notes_on_the_results": {"notes": ["By its imaginary polar vibration the perfect crystal would distort at 0 K, and these numbers are for the undistorted form.", "Aligned by the mean electrostatic potential, HSE06's valence-band top lies 0.71 eV below r²SCAN's, and its conduction-band bottom 0.42 eV above r²SCAN's, whose gap is 2.18 eV with the supercell's settings. Unless it is said below, a deep level stays put while those edges move, so its depth changes by that edge's shift.", "The formation energies and levels are from single points in our DFT code with r²SCAN, at the same k-point, on the structures that VASP relaxed: the perfect cell's and the defect's at charges of +2, +1, 0 and −2. The elements' energies are our DFT code's too, as the chemical potentials are. The structures, the spins, the orbitals that decide which states count and the relaxation that follows a capture are VASP's. So are r²SCAN's own gap and band edges above.", "With r²SCAN, VASP also ran the states that are stable or nearly so in a larger supercell, of 130 atoms whose images lie 12.6 Å apart, but not every run there finished and came to rest. So they all keep the first cell's energies.", "At a charge of 0, with four unpaired electrons and 92% of the atoms' spin on one Fe, it has 4 O at 2.04 Å, where Ba had 12 O at 2.79 to 2.93 Å (of which 8 O are now 3.09 to 3.88 Å away), and lies 1.2 Å off the site. At a charge of +1, with three unpaired electrons and 93% of the atoms' spin on one Fe, it has 4 O at 1.86 Å, where Ba had 12 O at 2.79 to 2.93 Å (of which 8 O are now 3.25 to 4.11 Å away), and lies 1.4 Å off the site. At a charge of +2, with four unpaired electrons and 84% of the atoms' spin on one Fe, it has 4 O at 1.82 Å, where Ba had 12 O at 2.79 to 2.93 Å (of which 8 O are now 3.18 to 4.03 Å away), and lies 1.3 Å off the site.", "At a charge of +2 the defect can capture an electron from the conduction-band bottom, which frees 2.17 eV. The atoms then move, and give 0.77 eV to phonons, so the emission peaks at 1.41 eV. Of that relaxation, 0.45 eV is the correction for the cell's size, mostly for the ions' polarisation beyond it. The motion and its forces are only those within the cell. By the forces that set off that motion, the phonons' mean energy is 72 meV. That makes the band 0.55 eV wide at half its height in the cold, and 0.59 eV at 300 K. The classical barrier to capture and the Huang–Rhys factor are too sensitive to the small forces that were left on the initial structure to be given. Any error in HSE06's gap passes into these energies. Stiff modes rule the phonons' mean energy, so a Huang–Rhys factor made from it would be a lower bound. This isn't the light of a transition within Fe's own d or f shells, which wasn't calculated. In our tests in GaN, this method's emission peaks were 0.15 to 0.9 eV too low.", "With the Fermi level at the valence-band top, the formation energy is 9.99 eV at a charge of −2. By these runs that charge is never stable, and in a larger cell the defect may not keep it.", "O₂ is taken as no richer than at 1000 K and 1 bar, and all else is at 0 K. With the Fermi level less than 1.04 eV above the valence-band top its energy is below zero, so it would form until it had pushed the Fermi level back.", "Another form of this crystal is 2 meV per atom lower, so this one may be unstable to a distortion that this supercell can't hold."]}, "run_times": {"this_property": ["Our DFT code, r²SCAN single point, 6 runs: from 5 s (5 atoms, 128 k-points) to 38 s (60 atoms, 1 k-point, spin-polarised, charged cell) on 4 vCPUs, summing to 2.4 min.", "Our DFT code, HSE06 single point (5 atoms, 128 k-points): 11 s on 16 vCPUs (AMD EPYC).", "Our DFT code, r²SCAN single point with band energies (5 atoms, 250 k-points, bands at 4 k-points): 5 s on 4 vCPUs (AMD EPYC).", "Our DFT code, r²SCAN DFPT Γ-point phonons, permittivity and Born charges with their ground state (5 atoms, 250 k-points, further k-points of its own for the field's response): 31 s on 4 vCPUs (Intel Xeon).", "pydefect, finite-size charge corrections, 42 runs: 2 to 4 s each on 4 vCPUs (AMD EPYC), summing to 1.9 min.", "Its runs, timed or not, include those on the perfect crystal, and any on an element, but not those behind its hull of competing phases."]}}